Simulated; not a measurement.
{"material": "amorphous SiO₂/largely crystalline HfO₂ with an oxide layer of 50% Nb and 50% Tb", "family": "dipole layers between amorphous silica and largely crystalline hafnia", "design": {"dopant": "Nb", "codopant": "Tb", "share": 50}, "added_cations_1e14_per_cm2": {"Nb": 3.63, "Tb": 3.63}, "method": "Learned potentials made this structure. NEP89 quenched the two films, and PET-MAD relaxed them, and then, with every mass set to 25 u, melted the middle of the stack at 5000 K, held it at 3200 K for 4.5 ps, cooled it to 1400 K in 9 ps and then to 100 K, and relaxed it. r²SCAN in our DFT code at 500 eV (PAW, Γ point, dipole correction) then relaxed it for up to 12 steps, towards 0.12 eV/Å. Atoms tagged 0 stayed where the potentials put them, and those tagged 2 moved as one body. The undoped stacks' and crystalline oxides' values were calculated beforehand in our DFT code, with the same PAW files. A threshold shift is the vacuum step of a blank, which is the same stack with a layer of HfO₂, less this stack's. The learned potential is poor for open 4f shells, so it melted Y in place of Tb, and only the DFT relaxation tells the two apart. There Tb is trivalent, with its 4f electrons held in the core, so their levels are left out of the gap.", "check_against_measurements": "This method missed its check: for six elements, differences between mean shifts were 0.32 V off, where 0.25 was allowed and predicting no change gives 0.44. That supports a large change's direction, and not its size. The other quantities are unchecked. No measured shift was compared for Nb. No measured shift was compared for Tb.", "limits": "There is no silicon channel, gate metal or fixed charge, and the layer was put at the interface by hand. The potentials have no explicit long-range electrostatics. PET-MAD's energies favour large dipoles more than r²SCAN's do, so it probably exaggerates differences between layers. The slab's free faces can set its gap. The melt's height is fixed by an assumed volume for each oxide, which the added thickness mostly repeats.", "note": "This is one small glass. Its step scatters from glass to glass by 0.6 to 1.2 V, depending on the layer, so only the mean of many is a prediction. A state's shares are as our DFT code divides it among the atoms, and another division would give other shares.", "caution": "Some of these results are doubtful; see the notes after them.", "zero_of_the_shifts": "The blank only adds HfO₂ to HfO₂, which should shift nothing, yet its vacuum step lies 0.26 ± 0.05 V from that of the stack with no layer, for an unknown cause. So the zero of these shifts is unsure by about that much, and those from the blank were mostly more negative than the measured ones. This layer's mean shift is negative from the blank and positive from the stack with no layer, so the calculation doesn't show which way it moves a threshold.", "threshold_shift_of_all_cells_V": {"mean": -0.138, "standard_error": 0.072, "cells": 128, "mean_from_the_stack_with_no_layer": 0.127}, "r2SCAN": {"vacuum_step_hafnia_less_silica_eV": -0.335, "slab_gap_eV": 3.123, "highest_filled_state_shares": {"Si": 0.0, "O": 0.95, "Hf": 0.05, "Tb": 0.0, "Nb": 0.0}, "lowest_empty_state_shares": {"Si": 0.01, "O": 0.33, "Hf": 0.01, "Tb": 0.02, "Nb": 0.63}, "threshold_shift_V": -0.062, "largest_force_left_eV_per_angstrom": 0.054, "dopants": {"Nb": {"effective_coordination_number": 4.97, "oxygen_bond_angstrom": 1.935, "share_of_its_oxygens_on_Si": 0.45, "share_of_its_oxygens_on_Hf": 0.3}, "Tb": {"effective_coordination_number": 5.6, "oxygen_bond_angstrom": 2.316, "share_of_its_oxygens_on_Si": 0.35, "share_of_its_oxygens_on_Hf": 0.55}}, "Si_O_Si_bridges": 41, "oxygens_on_one_Si": 14, "O_O_bonds": 0}, "structure_from_the_learned_potentials": {"cell_angstrom": [10.5, 10.5, 31.0], "elements": "Si O O Si Si Si Si O O Si Si O Si O O O O O O Si O O Si O O O O Si O Si O Si O O O O O O Si O O O Si O Si O Si Si O Si O Si Si O O Si O O O O O O O Si O Si O O O O O O O O O O Hf O O O O O O Hf Hf O Hf Hf Hf Hf O Hf O O Hf Hf Hf O O O O O O Hf Hf O O O O O O O Hf O O Hf O O O O O Hf O Hf O O O O O O O Hf O Hf O Hf Hf O O O Hf O Hf Hf O O O Tb O O O Tb O O Nb Nb O O Nb O O Nb O O O O Tb Tb", "tags": "111001111100101010001101100110101000101010111000011100101001101101110101111211211211111112111211211121221121112122111221211122121221121121112211111111111111111111111111", "positions_angstrom": [[7.069, 1.526, 11.842], [3.074, 5.475, 10.434], [5.792, 0.744, 11.297], [3.596, 3.694, 6.871], [5.059, 10.08, 8.691], [2.221, 6.044, 11.705], [9.512, 5.636, 17.557], [7.933, 8.718, 11.29], [7.809, 6.108, 14.571], [1.023, 8.492, 12.755], [6.963, 6.134, 8.459], [6.933, 4.547, 8.749], [9.106, 9.847, 11.204], [4.485, 0.013, 5.481], [1.777, 1.919, 13.254], [4.47, 0.942, 7.995], [2.725, 5.49, 15.675], [0.477, 1.61, 8.138], [4.698, 9.013, 7.544], [1.615, 8.083, 7.33], [1.999, 7.683, 11.714], [10.362, 6.163, 9.528], [4.222, 6.594, 6.824], [9.154, 4.049, 10.294], [5.151, 6.398, 14.617], [10.227, 4.294, 7.481], [6.672, 10.283, 8.858], [4.651, 10.121, 11.562], [0.79, 5.226, 11.745], [5.058, 1.201, 6.478], [6.258, 4.15, 13.862], [3.952, 9.093, 6.08], [9.847, 10.292, 9.862], [4.401, 7.62, 5.544], [2.312, 8.982, 6.121], [0.42, 6.954, 7.258], [0.44, 7.206, 13.604], [8.428, 6.353, 7.756], [3.003, 3.972, 9.768], [5.656, 6.439, 7.567], [3.262, 0.439, 11.808], [4.059, 3.789, 8.419], [3.136, 1.965, 12.315], [3.239, 2.938, 11.009], [7.74, 3.46, 9.698], [4.502, 2.638, 6.027], [7.608, 0.792, 7.959], [0.862, 3.185, 7.955], [8.03, 2.126, 8.83], [7.537, 7.149, 11.317], [1.922, 2.542, 15.935], [9.941, 5.359, 10.849], [9.959, 5.845, 7.997], [2.048, 3.235, 6.855], [10.31, 9.242, 12.061], [10.395, 0.1, 8.392], [6.905, 6.916, 9.858], [1.39, 3.783, 9.382], [3.802, 5.15, 6.223], [4.465, 9.489, 10.067], [4.303, 2.324, 13.378], [8.996, 0.065, 7.53], [9.85, 5.343, 16.013], [3.495, 6.328, 14.488], [0.916, 9.347, 8.131], [6.456, 5.738, 13.808], [7.006, 2.962, 11.068], [5.02, 9.194, 12.797], [6.688, 1.162, 6.643], [8.88, 6.279, 11.674], [2.917, 7.122, 7.739], [6.464, 6.573, 12.401], [3.366, 7.9, 21.868], [1.6, 3.868, 18.204], [9.351, 2.531, 20.622], [6.743, 0.418, 25.519], [1.922, 5.663, 19.463], [6.924, 8.674, 16.474], [8.672, 6.194, 23.879], [8.705, 10.376, 21.019], [3.976, 2.472, 18.245], [9.937, 4.154, 23.138], [7.573, 8.702, 19.411], [4.068, 0.282, 17.337], [9.555, 7.597, 19.662], [6.357, 4.094, 21.13], [2.767, 9.201, 20.309], [4.989, 4.208, 19.572], [0.134, 2.55, 22.189], [5.27, 5.995, 24.388], [8.725, 1.084, 18.08], [5.675, 2.415, 22.329], [2.84, 0.19, 18.968], [3.583, 9.586, 24.347], [6.689, 10.157, 20.637], [10.307, 6.11, 22.476], [7.609, 7.773, 23.173], [8.414, 6.724, 18.051], [3.976, 2.889, 20.978], [10.26, 0.91, 15.452], [6.655, 4.996, 25.363], [5.797, 6.307, 19.326], [0.375, 7.695, 23.643], [5.503, 10.037, 24.328], [5.097, 7.103, 21.061], [6.325, 8.603, 21.858], [7.416, 2.861, 23.429], [6.123, 6.299, 22.606], [3.659, 0.091, 21.52], [3.702, 5.486, 20.768], [1.994, 2.658, 23.264], [3.7, 5.112, 18.19], [2.747, 0.729, 23.091], [6.068, 8.065, 24.499], [8.922, 5.644, 20.712], [6.123, 8.068, 18.216], [6.464, 1.657, 20.372], [6.388, 0.45, 22.711], [4.628, 4.281, 23.365], [5.899, 0.117, 18.285], [3.516, 6.726, 24.891], [2.921, 4.254, 22.383], [2.293, 10.312, 16.254], [10.105, 0.375, 19.655], [8.551, 9.452, 23.79], [9.895, 0.986, 23.234], [10.011, 9.238, 18.441], [8.907, 2.582, 25.468], [0.664, 9.265, 20.663], [1.843, 5.82, 22.856], [4.463, 1.472, 23.915], [6.9, 1.812, 18.049], [7.031, 2.151, 16.118], [8.185, 1.11, 24.349], [4.894, 0.652, 15.5], [10.168, 9.475, 22.58], [8.309, 4.237, 24.564], [4.673, 3.52, 15.933], [1.198, 1.205, 21.024], [0.345, 6.338, 18.252], [2.466, 7.853, 23.646], [1.461, 9.784, 23.395], [2.27, 2.243, 19.544], [8.134, 4.01, 20.105], [2.544, 7.605, 18.963], [6.681, 3.736, 18.573], [3.071, 5.717, 13.061], [8.913, 9.662, 16.509], [8.645, 8.655, 14.466], [8.463, 0.738, 11.683], [10.415, 8.03, 16.155], [5.255, 8.924, 14.894], [6.971, 1.604, 13.458], [0.7, 6.656, 20.7], [1.476, 0.779, 14.796], [3.111, 3.918, 16.749], [1.546, 9.674, 13.762], [0.738, 1.534, 18.447], [5.767, 2.421, 14.638], [4.342, 8.782, 17.105], [9.128, 7.847, 21.729], [9.477, 7.084, 14.77], [9.228, 4.172, 18.239], [1.501, 3.866, 20.782], [4.916, 8.79, 19.821], [3.146, 7.846, 14.868], [10.365, 2.745, 16.965], [2.053, 8.076, 16.821]]}, "structure_after_r2SCAN": {"cell_angstrom": [10.5, 10.5, 31.0], "elements": "Si O O Si Si Si Si O O Si Si O Si O O O O O O Si O O Si O O O O Si O Si O Si O O O O O O Si O O O Si O Si O Si Si O Si O Si Si O O Si O O O O O O O Si O Si O O O O O O O O O O Hf O O O O O O Hf Hf O Hf Hf Hf Hf O Hf O O Hf Hf Hf O O O O O O Hf Hf O O O O O O O Hf O O Hf O O O O O Hf O Hf O O O O O O O Hf O Hf O Hf Hf O O O Hf O Hf Hf O O O Tb O O O Tb O O Nb Nb O O Nb O O Nb O O O O Tb Tb", "tags": "111001111100101010001101100110101000101010111000011100101001101101110101111211211211111112111211211121221121112122111221211122121221121121112211111111111111111111111111", "positions_angstrom": [[7.064, 1.6, 11.888], [3.03, 5.519, 10.47], [5.798, 0.827, 11.302], [3.596, 3.694, 6.871], [5.059, 10.08, 8.691], [2.19, 6.13, 11.743], [9.443, 6.016, 17.588], [7.909, 8.779, 11.26], [7.72, 6.443, 14.619], [1.008, 8.632, 12.802], [6.963, 6.134, 8.459], [6.933, 4.547, 8.749], [9.08, 9.908, 11.206], [4.485, 0.013, 5.481], [1.784, 2.093, 13.243], [4.47, 0.942, 7.995], [2.654, 5.882, 15.769], [0.477, 1.61, 8.138], [4.698, 9.013, 7.544], [1.615, 8.083, 7.33], [1.979, 7.777, 11.778], [10.369, 6.18, 9.523], [4.222, 6.594, 6.824], [9.165, 4.08, 10.283], [5.093, 6.599, 14.627], [10.227, 4.294, 7.481], [6.672, 10.283, 8.858], [4.657, 10.206, 11.563], [0.755, 5.316, 11.778], [5.058, 1.201, 6.478], [6.302, 4.364, 13.888], [3.952, 9.093, 6.08], [9.823, 10.361, 9.864], [4.401, 7.62, 5.544], [2.312, 8.982, 6.121], [0.42, 6.954, 7.258], [0.405, 7.399, 13.707], [8.428, 6.353, 7.756], [2.993, 4.022, 9.764], [5.656, 6.439, 7.567], [3.274, 0.518, 11.87], [4.059, 3.789, 8.419], [3.141, 2.067, 12.308], [3.248, 2.972, 10.968], [7.751, 3.47, 9.698], [4.502, 2.638, 6.027], [7.608, 0.792, 7.959], [0.862, 3.185, 7.955], [8.03, 2.126, 8.83], [7.506, 7.213, 11.293], [1.845, 2.837, 15.944], [9.92, 5.406, 10.854], [9.959, 5.845, 7.997], [2.048, 3.235, 6.855], [10.292, 9.274, 12.019], [10.395, 0.1, 8.392], [6.887, 6.946, 9.835], [1.39, 3.783, 9.382], [3.802, 5.15, 6.223], [4.442, 9.56, 10.078], [4.317, 2.519, 13.31], [8.996, 0.065, 7.53], [9.77, 5.686, 16.05], [3.444, 6.575, 14.497], [0.916, 9.347, 8.131], [6.413, 5.962, 13.839], [7.029, 3.015, 11.081], [5.058, 9.271, 12.773], [6.688, 1.162, 6.643], [8.837, 6.326, 11.643], [2.917, 7.122, 7.739], [6.421, 6.687, 12.379], [3.26, 8.341, 21.89], [1.498, 4.227, 18.194], [9.223, 2.965, 20.659], [6.631, 0.862, 25.533], [1.813, 6.05, 19.482], [6.854, 9.005, 16.494], [8.561, 6.638, 23.893], [8.582, 10.812, 21.034], [3.888, 2.823, 18.189], [9.825, 4.598, 23.152], [7.451, 9.082, 19.461], [3.965, 0.588, 17.318], [9.438, 8.011, 19.683], [6.276, 4.507, 21.142], [2.651, 9.605, 20.306], [4.914, 4.649, 19.589], [0.026, 2.993, 22.212], [5.158, 6.438, 24.402], [8.617, 1.511, 18.097], [5.564, 2.856, 22.345], [2.757, 0.59, 18.968], [3.471, 10.03, 24.361], [6.577, 10.561, 20.677], [10.2, 6.552, 22.5], [7.497, 8.216, 23.187], [8.34, 7.094, 18.081], [3.87, 3.329, 20.97], [10.167, 1.236, 15.438], [6.543, 5.44, 25.377], [5.695, 6.709, 19.356], [0.263, 8.139, 23.657], [5.391, 10.481, 24.342], [4.974, 7.53, 21.087], [6.176, 9.048, 21.907], [7.305, 3.305, 23.443], [6.01, 6.734, 22.617], [3.52, 0.529, 21.52], [3.6, 5.924, 20.796], [1.883, 3.101, 23.278], [3.591, 5.451, 18.216], [2.635, 1.173, 23.105], [5.956, 8.509, 24.513], [8.817, 6.076, 20.74], [6.018, 8.463, 18.24], [6.306, 2.049, 20.348], [6.276, 0.894, 22.726], [4.517, 4.725, 23.38], [5.799, 0.448, 18.254], [3.404, 7.17, 24.905], [2.811, 4.7, 22.4], [2.185, 10.573, 16.262], [9.985, 0.8, 19.671], [8.439, 9.896, 23.804], [9.783, 1.43, 23.248], [9.87, 9.647, 18.479], [8.796, 3.025, 25.482], [0.567, 9.714, 20.686], [1.732, 6.264, 22.87], [4.351, 1.916, 23.929], [6.77, 2.18, 18.124], [6.856, 2.43, 16.171], [8.073, 1.554, 24.363], [4.768, 0.917, 15.466], [10.062, 9.916, 22.608], [8.197, 4.681, 24.578], [4.511, 3.822, 15.795], [1.077, 1.655, 21.032], [0.284, 6.728, 18.245], [2.354, 8.297, 23.66], [1.35, 10.228, 23.409], [2.187, 2.628, 19.552], [8.05, 4.448, 20.11], [2.45, 7.999, 18.973], [6.583, 4.134, 18.578], [3.017, 5.837, 13.124], [8.814, 10.055, 16.52], [8.57, 8.998, 14.451], [8.448, 0.787, 11.741], [10.299, 8.394, 16.197], [5.213, 9.192, 14.9], [6.935, 1.75, 13.498], [0.592, 7.08, 20.705], [1.384, 1.025, 14.805], [3.034, 4.212, 16.761], [1.414, 9.898, 13.777], [0.647, 1.912, 18.462], [5.711, 2.664, 14.623], [4.249, 9.093, 17.096], [9.016, 8.286, 21.745], [9.384, 7.433, 14.814], [9.163, 4.564, 18.289], [1.407, 4.301, 20.785], [4.802, 9.193, 19.836], [3.122, 8.126, 14.775], [10.273, 3.122, 16.956], [1.986, 8.28, 16.773]]}, "notes_on_the_results": {"known_limit": "Where our DFT code holds a lanthanide's 4f shell in the core, it uses pslibrary's PAW files with an added f projector. That projector was set by agreement with VASP, so a repeat in VASP isn't wholly independent. "}, "run_times": ["melt and quench of 2 cells with the learned potential PET-MAD, 64 runs (168 atoms): 2,110 to 5,756 s each on 4 vCPUs (AMD EPYC, Intel Xeon).", "r²SCAN relaxation in our DFT code, 128 runs (168 atoms): 141 to 1,227 s each on 16 vCPUs (AMD EPYC, Intel Xeon).", "HSE06 single point in our DFT code, 4 runs (168 atoms): 643 to 1,823 s each on 16 vCPUs (AMD EPYC, Intel Xeon)."]}